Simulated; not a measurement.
{"formula": "Cs2AgBiBr6", "space_group": "Fm-3m", "property": "the gap's shift by zero-point motion and by warming, and its slope", "method": {"name": "the gap with temperature, starting from the crystal as relaxed in r²SCAN+rVV10", "program": "VASP 6.6.1; our DFT code; the learned potential PET-OMAD; the learned potential PET-MAD", "settings": {"functional": "r2SCAN"}, "run_in": "r²SCAN", "in_general": "Second-order perturbation theory (Allen, Heine and Cardona, non-adiabatic) shifts the ground state's band edges by PBEsol's or r²SCAN's harmonic phonons, corrected for long polar waves. Thermal expansion comes from a learned potential, which relaxes the crystal itself, and its effect from the ground state's method. Anharmonicity, spin–orbit coupling and excitons are omitted. PBE's zero-point shifts mostly lie within 25% of measured ones (Miglio and others, 2020), and slopes are usually too gentle. A run that names no functional takes r²SCAN where the tool allows that for the crystal, and otherwise PBEsol. In our tests on 15 crystals, r²SCAN's zero-point shifts were 40% over measured ones at the median. PBEsol's shifts are ABINIT's or Quantum ESPRESSO 7.5's, with our own pseudopotentials. r²SCAN's are VASP's, from displaced supercells. Our scripts join the sums and work out α, the expansion, supercells' force constants and, outside ABINIT, the longest waves."}, "structure": {"cell": {"a": 11.236}, "sites": [["Cs", "8c", 0.25, 0.25, 0.25], ["Ag", "4a", 0, 0, 0], ["Bi", "4b", 0.5, 0.5, 0.5], ["Br", "24e", 0.2472, 0, 0]], "relaxed_in": "r²SCAN+rVV10", "starting_structure": "a calculated one from the Materials Project"}, "values": {"zero-point_shift_of_the_gap_with_r²SCAN's_phonons_in_meV": null, "shift_of_the_gap_at_300_K_from_the_static_crystal's_with_r²SCAN's_phonons_in_meV": null, "change_of_the_gap_with_temperature_near_300_K_with_r²SCAN's_phonons_in_meV/K": null, "change_of_the_gap_with_temperature_near_300_K_at_a_fixed_lattice_with_r²SCAN's_phonons_in_meV/K": null, "zero-point_shift_of_the_gap_at_a_fixed_lattice_with_r²SCAN's_phonons_in_meV": null, "shift_of_the_gap_at_300_K_at_a_fixed_lattice_with_r²SCAN's_phonons_in_meV": null, "band_gap_at_300_K_with_r²SCAN's_phonons_in_eV": null, "Fröhlich_coupling_α_of_the_more_strongly_coupled_carrier_with_r²SCAN's_phonons": null}, "notes_on_the_results": {"notes": ["The gap with temperature, by the non-adiabatic theory of Allen, Heine and Cardona in VASP, with r²SCAN's electrons and harmonic phonons in the ground state's own cell: no result. In r²SCAN it has an imaginary phonon, of 2i meV, away from Γ, so there are no harmonic vibrations to average over. So soft a mode depends on the functional and the meshes, and needn't mean that the crystal distorts. That phonon's wave vector is (1, 0, 0), in the reciprocal axes of the printed cell."]}, "run_times": {"this_calculation": ["Our DFT code, r²SCAN single point (10 atoms, 4×4×4 k-mesh): 12 s on 4 vCPUs (Intel Xeon).", "Our DFT code, r²SCAN DFPT permittivity and Born charges with their ground state (10 atoms, 4×4×4 k-mesh, 4×4×4 k-mesh for the field's response in a reduced basis): 59 s on 16 vCPUs (Intel Xeon).", "The learned potential PET-OMAD, relaxation, and quasi-harmonic phonons in supercells (10-atom unit cell): 25 s on 4 vCPUs (AMD EPYC).", "The learned potential PET-MAD, relaxation, and quasi-harmonic phonons in supercells (10-atom unit cell): 34 s on 4 vCPUs (AMD EPYC)."]}}